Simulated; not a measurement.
{"formula": "MgBeTe2", "space_group": "I-42d", "property": "Seebeck coefficient against doping and temperature", "of": {"carriers": "electrons"}, "method": {"name": "Boltzmann equation at a constant relaxation time, on HSE06's bands with spin–orbit coupling, as our own script fitted them to its levels and r²SCAN's", "program": "The DFT code and BoltzTraP2 26.3.1", "known_error": "In our only tests with gaps over 1 eV in r²SCAN, on three oxides and TiCoSb, whose gaps reach 2.2 eV, it fell short of all 14 measured coefficients, typically by a third."}, "notes": ["BoltzTraP2 interpolated the bands from 108 k-points that symmetry leaves distinct, and misses further points near the edges by about 1 meV.", "Each mass is that of one parabolic band with as many electrons and the same conductivity or Seebeck coefficient.", "The values without an axis are for grains of all orientations side by side.", "While one sign of carrier conducts, the coefficient depends on how the relaxation time changes with energy, and not on its length. The second set of values has scattering in proportion to the density of states, which in doped crystals missed measurements by more, nearly always falling short, and sometimes had the wrong sign.", "Doping only moves the Fermi level in the static crystal's bands, which is crude at 10²¹ per cm³. Phonon drag and polarons are left out, and whether the crystal can be so doped or so heated isn't calculated.", "The remaining notes are on the crystal's structure and ground state.", "The gap in r²SCAN+rVV10 is typically 20 to 30% too narrow, by our tests.", "With spin–orbit coupling a gap in r²SCAN+rVV10 is usually too narrow, so it needn't be nearer the real one than the gap without."], "caution": "Some of these results are doubtful; see the notes after them.", "values": {"net_doping_per_cm3": [1e+18, 1e+19, 1e+20, 1e+21], "seebeck_coefficient_microvolt_per_K": {"300 K": [-369, -182, -56, null], "600 K": [-465, -271, -119, null], "900 K": [-539, -344, -181, null]}, "seebeck_coefficient_with_scattering_by_density_of_states_microvolt_per_K": {"300 K": [-318, -139, -29, null], "600 K": [-407, -215, -56, null], "900 K": [-459, -263, -89, null]}, "seebeck_coefficient_by_axis_microvolt_per_K": {"a": {"300 K": [-368, -181, -54, null], "600 K": [-462, -268, -113, null], "900 K": [-532, -337, -172, null]}, "c": {"300 K": [-371, -185, -60, null], "600 K": [-474, -282, -137, null], "900 K": [-560, -366, -204, null]}}, "conductivity_over_relaxation_time_1e18_per_ohm_m_s": {"300 K": [0.074, 0.73, 6.7, null], "600 K": [0.071, 0.7, 6.6, null], "900 K": [0.067, 0.67, 6.3, null]}, "conductivity_over_relaxation_time_by_axis_1e18_per_ohm_m_s": {"a": {"300 K": [0.086, 0.84, 7.5, null], "600 K": [0.081, 0.8, 7.3, null], "900 K": [0.075, 0.74, 6.8, null]}, "c": {"300 K": [0.052, 0.51, 5.0, null], "600 K": [0.051, 0.51, 5.2, null], "900 K": [0.052, 0.52, 5.4, null]}}, "fermi_level_above_the_conduction_band_bottom_eV": {"300 K": [-0.04, 0.03, 0.19, null], "600 K": [-0.15, -0.02, 0.17, null], "900 K": [-0.27, -0.09, 0.14, null]}, "conductivity_mass_in_electron_masses": {"300 K": [0.38, 0.38, 0.42, null], "600 K": [0.4, 0.4, 0.43, null], "900 K": [0.42, 0.42, 0.44, null]}, "seebeck_mass_in_electron_masses": {"300 K": [0.38, 0.38, 0.41, null], "600 K": [0.4, 0.4, 0.48, null], "900 K": [0.47, 0.48, 0.58, null]}, "highest_power_factor_over_relaxation_time_1e10_W_per_m_K2_s": {"300 K": 6.8, "600 K": 22, "900 K": 40}, "doping_at_that_power_factor_per_cm3": {"300 K": 5e+20, "600 K": 6e+20, "900 K": 7e+20}, "seebeck_coefficient_at_that_power_factor_microvolt_per_K": {"300 K": -47, "600 K": -77, "900 K": -102}, "with_a_coefficient_of_at_least_100_microvolt_per_K": {"highest_power_factor_over_relaxation_time_1e10_W_per_m_K2_s": {"300 K": 2.6, "600 K": 14}, "doping_at_that_power_factor_per_cm3": {"300 K": 2e+19, "600 K": 2e+20}, "seebeck_coefficient_at_that_power_factor_microvolt_per_K": {"300 K": -134, "600 K": -100}}, "gap_of_these_bands_eV": 2.58}, "structure": {"cell": {"a": 6.129, "c": 11.684}, "sites": [["Mg", "4a", 0, 0, 0], ["Be", "4b", 0, 0, 0.5], ["Te", "8d", 0.294, 0.25, 0.125]], "relaxed_in": "r²SCAN+rVV10", "starting_structure": "a calculated one, made by putting other elements into a structure from the Materials Project or the Crystallography Open Database and relaxing it with the learned potential PET-OMat"}, "ground_state": {"method": "r²SCAN+rVV10", "program": "dft", "energy_above_hull_meV_per_atom": 38, "magnetic_order": "none"}, "notes_on_the_results": {"notes": ["The bands are r²SCAN's, corrected by a fit to HSE06's own levels at 53 k-points. Near the edges the fit misses a point that is left out of it by about 1 meV, on average.", "The bands have a gap of 2.58 eV, against a gap of 2.28 eV in r²SCAN with spin–orbit coupling.", "Within 0.3 eV of their bottom, the conduction bands have minima at Γ (one valley).", "A null Seebeck coefficient at one doping is where the Fermi level would lie over 0.5 eV beyond the gap, which wasn't calculated.", "The highest power factor is sought among the dopings of 10¹⁷ to 10²¹ per cm³ that give the coefficient the carriers' own sign, and leave the Fermi level within 0.5 eV of the gap. At 300 and 600 K its coefficient is under 100 μV/K in size, so the carriers' own conduction of heat would leave a poor thermoelectric."]}, "run_times": {"this_property": ["r²SCAN single point, 2 runs (8 atoms): 5 s (75 k-points) and 13 s (200 k-points) on 4 vCPUs.", "r²SCAN single point with band energies, 2 runs (8 atoms, 75 k-points): 6 s (bands at 3 k-points) and 23 s (bands at 49 k-points) on 4 vCPUs (Intel Xeon).", "r²SCAN+SOC single point with band energies, 3 runs (8 atoms, 75 k-points): from 14 s (bands at 36 k-points) to 19 s (bands at 68 k-points) on 16 vCPUs, summing to 48 s.", "r²SCAN+SOC single point with band energies, 3 runs (8 atoms, 75 k-points): from 14 s to 22 s (both of those: bands at 5 k-points) on 4 vCPUs, summing to 50 s.", "Gaussian-process model of a hybrid's correction to the bands, 3 runs: 1 to 2 s each on 4 vCPUs (Intel Xeon), summing to 5 s.", "HSE06+SOC single point with band energies, 2 runs (8 atoms, 16 k-points, light settings): 2.6 min (bands at 20 k-points) and 3.5 min (bands at 28 k-points) on 16 vCPUs (AMD EPYC).", "BoltzTraP2, band interpolation and Boltzmann transport (8 atoms, 14 bands, 108 irreducible k-points): 9 s on 4 vCPUs (Intel Xeon).", "BoltzTraP2, band interpolation and search for valleys (8 atoms, 14 bands, 108 irreducible k-points): 8 s on 4 vCPUs (Intel Xeon).", "Together these used 2.0 vCPU-hours."]}}